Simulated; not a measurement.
{"pair": "He–S", "atomic_numbers": [2, 16], "series": ["Short-range repulsion between He and another atom", "Short-range repulsion between S and another atom"], "about": "The energy of two neutral atoms as they're pushed together, over that of the separate atoms in the same method. It sets how an ion scatters and slows in plasma etching, sputtering and implantation. Each value is that of the lowest electronic state found with the nuclei at rest. A real collision can be too fast to stay in that state, and can eject electrons, and in a solid the neighbours change the last few eV.", "method": "All-electron calculations in PySCF, spin-unrestricted, with scalar relativity (spin-free X2C), Gaussian nuclei, density fitting and no spin–orbit coupling. The basis is Dyall's uncontracted all-electron triple-zeta one, to which we added even-tempered diffuse functions, and d and f functions in its gaps. It has no counterpoise correction. Of the functionals, r²SCAN is the main one, and only ωB97M-V has a term for dispersion.", "search": "At each distance r²SCAN searched the spins and the numbers of filled σ, π, δ and φ orbitals, in the like double-zeta basis, with real orbitals and the symmetry C2v. It moved one electron at a time, tried the neighbouring distances' configurations and orbitals, and tried opposite spins on the two atoms. The other methods ranked up to twelve of its configurations within 2 eV of its lowest, in that basis. Its own lowest few and each of theirs were then run in the triple-zeta basis, where each method gives its lowest. They all start from r²SCAN's orbitals, so they can miss a state that it puts higher or lacks, as where Hartree–Fock would part the two spins further, or slide into another of the same symmetry. No solution's stability was tested, so one may be a saddle point, and too high. For each free atom, up to eight within 2 eV were run in every method. A d-block atom was also run from every high-spin filling of its s and d orbitals, and of their hybrids. Under about 100 eV, Hartree–Fock then made a like search of its own for the pair, and gives the lower of its two results. MP2 and CCSD(T) weren't run on that search's states.", "correlated_methods": "CCSD(T) is unrestricted MP2 in the triple-zeta basis, plus the difference between CCSD(T) and MP2 in the double-zeta one, without its highest empty orbitals. For the pair it's the lowest over the configurations that are lowest in r²SCAN, ωB97M-V or MP2. A run with an amplitude over 0.6 has broken down, and isn't counted, for the pair or for an atom. CCSD(T) also needs the same Hartree–Fock determinant in both bases. So under 100 eV it isn't given where a jump in the difference between their MP2 correlation energies suggests otherwise, as at about 0.2% of points. MP2 and CCSD(T) correlate all 18 electrons.", "formulas": "ZBL, Kr–C and Molière aren't calculations of this pair. They're the general screened Coulomb formulas that simulators of sputtering and implantation use, with the last two on Firsov's screening length, as in SDTrimSP's manual (Mutzke et al., report IPP 2019-02).", "numerical_checks": "A sample of 89 pairs was searched again, about twice as widely. Atoms with open d shells are the hardest to search, and there is one such atom in 39 of those pairs, and two in 14. Of the sample's 1845 distances, the second search was over 0.05 eV lower at 5 (at worst by 0.08 eV, for Mg–La at 2.2 Å, or 4% of its energy of 2.11 eV), and the first at 4 (at worst by 0.12 eV, for Br–Zr at 2 Å, or 7.1% of its energy of -1.67 eV). At 24 test geometries of 12 pairs, a much finer grid, exact integrals on the same density, and dropping fewer nearly dependent functions each moved r²SCAN's repulsion by at most 0.004 eV, and at most 0.7%.", "lab_check": "This sort of pair hasn't been checked against measurements, which we have only for pairs of noble gases. Pairs of noble gases missed our check against 26 curves of 14 pairs, which were fitted to the scattering of fast beams between 1954 and 1974, and mostly come from one review (Leonas, Sov. Phys. Usp. 15, 266 (1973)). At the middles of those curves, from 0.4 to 78 eV, r²SCAN's closest approach is off by a mean 5.4% (the mark was 5%, the signed mean is +3.7% and the worst 13%), CCSD(T)'s by 5.4% and the ZBL formula's by 9.7%. In its changes between pairs, of a mean 0.61 Å, r²SCAN is off by 21% (the mark was a third), with the right sign in 219 of the 222 over 0.1 Å.", "free_atoms_in_r²SCAN": {"He": {"spin": 0, "highest_filled_level_eV": -16.54}, "S": {"spin": 2, "highest_filled_level_eV": -6.39}}, "energies_eV": [{"distance_Å": 0.05, "r²SCAN": 6613.5, "LDA": 6613.5, "PBE0": 6613.7, "ωB97M-V": 6614.0, "Hartree–Fock": 6615.8, "MP2": 6613.5, "CCSD(T)": 6613.9, "ZBL": 6547.1, "Kr–C": 6790.4, "Molière": 6465.4}, {"distance_Å": 0.07, "r²SCAN": 4238.5, "LDA": 4237.9, "PBE0": 4238.7, "ωB97M-V": 4239.2, "Hartree–Fock": 4240.9, "MP2": 4238.6, "CCSD(T)": 4239.0, "ZBL": 4159.2, "Kr–C": 4343.8, "Molière": 4131.0}, {"distance_Å": 0.1, "r²SCAN": 2536.3, "LDA": 2535.4, "PBE0": 2536.3, "ωB97M-V": 2536.6, "Hartree–Fock": 2538.3, "MP2": 2536.0, "CCSD(T)": 2536.4, "ZBL": 2477.4, "Kr–C": 2605.7, "Molière": 2483.2}, {"distance_Å": 0.125, "r²SCAN": 1787.7, "LDA": 1786.8, "PBE0": 1787.6, "ωB97M-V": 1787.9, "Hartree–Fock": 1789.5, "MP2": 1787.3, "CCSD(T)": 1787.6, "ZBL": 1749.8, "Kr–C": 1849.5, "Molière": 1766.2}, {"distance_Å": 0.15, "r²SCAN": 1321.1, "LDA": 1320.1, "PBE0": 1321.0, "ωB97M-V": 1321.1, "Hartree–Fock": 1322.8, "MP2": 1320.6, "CCSD(T)": 1320.9, "ZBL": 1296.1, "Kr–C": 1377.1, "Molière": 1317.2}, {"distance_Å": 0.2, "r²SCAN": 800.6, "LDA": 799.2, "PBE0": 800.3, "ωB97M-V": 800.4, "Hartree–Fock": 802.3, "MP2": 800.0, "CCSD(T)": 800.3, "ZBL": 779.7, "Kr–C": 839.1, "Molière": 804.5}, {"distance_Å": 0.25, "r²SCAN": 536.7, "LDA": 534.9, "PBE0": 536.4, "ωB97M-V": 536.5, "Hartree–Fock": 538.7, "MP2": 536.2, "CCSD(T)": 536.5, "ZBL": 507.6, "Kr–C": 555.4, "Molière": 534.6}, {"distance_Å": 0.3, "r²SCAN": 383.1, "LDA": 381.0, "PBE0": 382.8, "ωB97M-V": 383.0, "Hartree–Fock": 385.5, "MP2": 382.9, "CCSD(T)": 383.1, "ZBL": 348.1, "Kr–C": 388.1, "Molière": 376.3}, {"distance_Å": 0.35, "r²SCAN": 281.3, "LDA": 279.2, "PBE0": 281.2, "ωB97M-V": 281.2, "Hartree–Fock": 283.9, "MP2": 281.4, "CCSD(T)": 281.6, "ZBL": 247.8, "Kr–C": 281.7, "Molière": 276.5}, {"distance_Å": 0.4, "r²SCAN": 208.3, "LDA": 206.4, "PBE0": 208.2, "ωB97M-V": 208.2, "Hartree–Fock": 210.6, "MP2": 208.4, "CCSD(T)": 208.5, "ZBL": 181.6, "Kr–C": 210.4, "Molière": 209.9}, {"distance_Å": 0.45, "r²SCAN": 154.6, "LDA": 153.0, "PBE0": 154.5, "ωB97M-V": 154.4, "Hartree–Fock": 156.6, "MP2": 154.6, "CCSD(T)": 154.7, "ZBL": 136.2, "Kr–C": 160.6, "Molière": 163.5}, {"distance_Å": 0.5, "r²SCAN": 114.9, "LDA": 113.5, "PBE0": 114.8, "ωB97M-V": 114.7, "Hartree–Fock": 116.6, "MP2": 114.8, "CCSD(T)": 114.9, "ZBL": 104.1, "Kr–C": 124.8, "Molière": 130.0}, {"distance_Å": 0.6, "r²SCAN": 63.85, "LDA": 62.6, "PBE0": 63.75, "ωB97M-V": 63.55, "Hartree–Fock": 65.18, "MP2": 63.63, "CCSD(T)": 63.74, "ZBL": 63.76, "Kr–C": 78.49, "Molière": 85.91}, {"distance_Å": 0.7, "r²SCAN": 35.79, "LDA": 34.64, "PBE0": 35.7, "ωB97M-V": 35.5, "Hartree–Fock": 36.96, "MP2": 35.56, "CCSD(T)": 35.68, "ZBL": 41.0, "Kr–C": 51.55, "Molière": 59.28}, {"distance_Å": 0.8, "r²SCAN": 20.32, "LDA": 19.21, "PBE0": 20.22, "ωB97M-V": 20.03, "Hartree–Fock": 21.4, "MP2": 20.11, "CCSD(T)": 20.22, "ZBL": 27.36, "Kr–C": 35.01, "Molière": 42.12}, {"distance_Å": 0.9, "r²SCAN": 11.79, "LDA": 10.69, "PBE0": 11.67, "ωB97M-V": 11.5, "Hartree–Fock": 12.82, "MP2": 11.61, "CCSD(T)": 11.7, "ZBL": 18.8, "Kr–C": 24.42, "Molière": 30.54}, {"distance_Å": 1.0, "r²SCAN": 7.118, "LDA": 6.023, "PBE0": 6.972, "ωB97M-V": 6.806, "Hartree–Fock": 8.107, "MP2": 6.974, "CCSD(T)": 7.039, "ZBL": 13.22, "Kr–C": 17.42, "Molière": 22.49}, {"distance_Å": 1.1, "r²SCAN": 4.579, "LDA": 3.501, "PBE0": 4.419, "ωB97M-V": 4.248, "Hartree–Fock": 5.543, "MP2": 4.475, "CCSD(T)": 4.507, "ZBL": 9.471, "Kr–C": 12.67, "Molière": 16.75}, {"distance_Å": 1.2, "r²SCAN": 3.219, "LDA": 2.166, "PBE0": 3.048, "ωB97M-V": 2.862, "Hartree–Fock": 4.152, "MP2": 3.148, "CCSD(T)": 3.141, "ZBL": 6.894, "Kr–C": 9.352, "Molière": 12.59}, {"distance_Å": 1.3, "r²SCAN": 2.505, "LDA": 1.482, "PBE0": 2.324, "ωB97M-V": 2.114, "Hartree–Fock": 3.391, "MP2": 2.45, "CCSD(T)": 2.405, "ZBL": 5.085, "Kr–C": 6.997, "Molière": 9.533}, {"distance_Å": 1.4, "r²SCAN": 2.137, "LDA": 1.154, "PBE0": 1.951, "ωB97M-V": 1.713, "Hartree–Fock": 2.964, "MP2": 2.087, "CCSD(T)": 2.003, "ZBL": 3.796, "Kr–C": 5.293, "Molière": 7.264}, {"distance_Å": 1.5, "r²SCAN": 1.957, "LDA": 1.021, "PBE0": 1.768, "ωB97M-V": 1.501, "Hartree–Fock": 2.714, "MP2": 1.899, "CCSD(T)": 1.779, "ZBL": 2.863, "Kr–C": 4.042, "Molière": 5.564}, {"distance_Å": 1.6, "r²SCAN": 1.879, "LDA": 0.993, "PBE0": 1.689, "ωB97M-V": 1.394, "Hartree–Fock": 2.438, "MP2": 1.802, "CCSD(T)": 1.646, "ZBL": 2.18, "Kr–C": 3.112, "Molière": 4.281}, {"distance_Å": 1.8, "r²SCAN": 1.084, "LDA": 0.752, "PBE0": 1.039, "ωB97M-V": 1.082, "Hartree–Fock": 1.331, "MP2": 1.144, "CCSD(T)": 1.14, "ZBL": 1.297, "Kr–C": 1.88, "Molière": 2.564}, {"distance_Å": 2.0, "r²SCAN": 0.561, "LDA": 0.323, "PBE0": 0.529, "ωB97M-V": 0.549, "Hartree–Fock": 0.708, "MP2": 0.585, "CCSD(T)": 0.582, "ZBL": 0.796, "Kr–C": 1.158, "Molière": 1.555}, {"distance_Å": 2.2, "r²SCAN": 0.284, "LDA": 0.118, "PBE0": 0.261, "ωB97M-V": 0.269, "Hartree–Fock": 0.369, "MP2": 0.288, "CCSD(T)": 0.286, "ZBL": 0.502, "Kr–C": 0.724, "Molière": 0.952}, {"distance_Å": 2.4, "r²SCAN": 0.14, "LDA": 0.027, "PBE0": 0.124, "ωB97M-V": 0.126, "Hartree–Fock": 0.189, "MP2": 0.136, "CCSD(T)": 0.134, "ZBL": 0.324, "Kr–C": 0.458, "Molière": 0.588}, {"distance_Å": 2.6, "r²SCAN": 0.068, "LDA": -0.01, "PBE0": 0.056, "ωB97M-V": 0.056, "Hartree–Fock": 0.095, "MP2": 0.06, "CCSD(T)": 0.058, "ZBL": 0.214, "Kr–C": 0.292, "Molière": 0.366}, {"distance_Å": 2.8, "r²SCAN": 0.033, "LDA": -0.02, "PBE0": 0.023, "ωB97M-V": 0.024, "Hartree–Fock": 0.047, "MP2": 0.023, "CCSD(T)": 0.022, "ZBL": 0.144, "Kr–C": 0.188, "Molière": 0.229}], "closest_approach": {"about": "The turning point of a head-on collision with that energy in the centre-of-mass frame, by interpolating each method's energies.", "values": [{"energy_eV": 1, "distance_Å": {"r²SCAN": 1.826, "LDA": 1.579, "PBE0": 1.813, "ωB97M-V": 1.834, "Hartree–Fock": 1.892, "MP2": 1.846, "CCSD(T)": 1.847, "ZBL": 1.905, "Kr–C": 2.062, "Molière": 2.18}, "formulas'_errors_in_%_of_r²SCAN's_distance": {"ZBL": 4.3, "Kr–C": 12.9, "Molière": 19.4}, "of_the_methods_but_Hartree–Fock": {"spread_in_%_of_r²SCAN's_distance": 14.7, "against_ZBL": "all stop the atoms closer together"}}, {"energy_eV": 3, "distance_Å": {"r²SCAN": 1.225, "LDA": 1.13, "PBE0": 1.205, "ωB97M-V": 1.187, "Hartree–Fock": 1.389, "MP2": 1.217, "CCSD(T)": 1.215, "ZBL": 1.483, "Kr–C": 1.614, "Molière": 1.738}, "formulas'_errors_in_%_of_r²SCAN's_distance": {"ZBL": 21.1, "Kr–C": 31.8, "Molière": 41.9}, "of_the_methods_but_Hartree–Fock": {"spread_in_%_of_r²SCAN's_distance": 7.7, "against_ZBL": "all stop the atoms closer together"}}, {"energy_eV": 10, "distance_Å": {"r²SCAN": 0.932, "LDA": 0.912, "PBE0": 0.929, "ωB97M-V": 0.926, "Hartree–Fock": 0.952, "MP2": 0.928, "CCSD(T)": 0.93, "ZBL": 1.083, "Kr–C": 1.178, "Molière": 1.283}, "formulas'_errors_in_%_of_r²SCAN's_distance": {"ZBL": 16.3, "Kr–C": 26.4, "Molière": 37.7}, "of_the_methods_but_Hartree–Fock": {"spread_in_%_of_r²SCAN's_distance": 2.2, "against_ZBL": "all stop the atoms closer together"}}, {"energy_eV": 30, "distance_Å": {"r²SCAN": 0.731, "LDA": 0.724, "PBE0": 0.73, "ωB97M-V": 0.729, "Hartree–Fock": 0.738, "MP2": 0.73, "CCSD(T)": 0.73, "ZBL": 0.777, "Kr–C": 0.842, "Molière": 0.906}, "formulas'_errors_in_%_of_r²SCAN's_distance": {"ZBL": 6.2, "Kr–C": 15.2, "Molière": 23.9}, "of_the_methods_but_Hartree–Fock": {"spread_in_%_of_r²SCAN's_distance": 0.9, "against_ZBL": "all stop the atoms closer together"}}, {"energy_eV": 100, "distance_Å": {"r²SCAN": 0.523, "LDA": 0.521, "PBE0": 0.523, "ωB97M-V": 0.523, "Hartree–Fock": 0.526, "MP2": 0.523, "CCSD(T)": 0.523, "ZBL": 0.508, "Kr–C": 0.546, "Molière": 0.562}, "formulas'_errors_in_%_of_r²SCAN's_distance": {"ZBL": -3.0, "Kr–C": 4.4, "Molière": 7.3}, "of_the_methods_but_Hartree–Fock": {"spread_in_%_of_r²SCAN's_distance": 0.5, "against_ZBL": "all stop the atoms farther apart"}}, {"energy_eV": 300, "distance_Å": {"r²SCAN": 0.3394, "LDA": 0.3382, "PBE0": 0.3393, "ωB97M-V": 0.3394, "Hartree–Fock": 0.3408, "MP2": 0.3394, "CCSD(T)": 0.3395, "ZBL": 0.3213, "Kr–C": 0.3398, "Molière": 0.3362}, "formulas'_errors_in_%_of_r²SCAN's_distance": {"ZBL": -5.3, "Kr–C": 0.1, "Molière": -0.9}, "of_the_methods_but_Hartree–Fock": {"spread_in_%_of_r²SCAN's_distance": 0.4, "against_ZBL": "all stop the atoms farther apart"}}, {"energy_eV": 1000, "distance_Å": {"r²SCAN": 0.1763, "LDA": 0.1761, "PBE0": 0.1762, "ωB97M-V": 0.1763, "Hartree–Fock": 0.1764, "MP2": 0.1762, "CCSD(T)": 0.1762, "ZBL": 0.1743, "Kr–C": 0.1811, "Molière": 0.1766}, "formulas'_errors_in_%_of_r²SCAN's_distance": {"ZBL": -1.1, "Kr–C": 2.7, "Molière": 0.2}, "of_the_methods_but_Hartree–Fock": {"spread_in_%_of_r²SCAN's_distance": 0.1, "against_ZBL": "all stop the atoms farther apart"}}, {"energy_eV": 3000, "distance_Å": {"r²SCAN": 0.0893, "LDA": 0.0893, "PBE0": 0.0893, "ωB97M-V": 0.0893, "Hartree–Fock": 0.0893, "MP2": 0.0893, "CCSD(T)": 0.0893, "ZBL": 0.088, "Kr–C": 0.0909, "Molière": 0.0879}, "formulas'_errors_in_%_of_r²SCAN's_distance": {"ZBL": -1.5, "Kr–C": 1.8, "Molière": -1.6}, "of_the_methods_but_Hartree–Fock": {"spread_in_%_of_r²SCAN's_distance": 0.0, "against_ZBL": "all stop the atoms farther apart"}}]}, "momentum_transfer_cross_section": {"about": "The classical scattering integral of 1 − cos θ over the impact area, at that energy in the centre-of-mass frame, by our own quadrature. A calculated curve counts only where it's positive, so the pair's attraction is left out. The nuclear stopping is the energy that the moving atom loses to one at rest, integrated over the impact area, and so is that area times half its loss in a head-on collision. It's for the elements' mean masses, and leaves out electronic stopping.", "values": [{"energy_eV": 100, "area_Å²": {"r²SCAN": 1.08, "LDA": 1.07, "PBE0": 1.08, "ωB97M-V": 1.08, "Hartree–Fock": 1.09, "MP2": 1.08, "CCSD(T)": 1.08, "ZBL": 1.09, "Kr–C": 1.27, "Molière": 1.41}, "formulas'_errors_in_%_of_r²SCAN's_area": {"ZBL": 1.1, "Kr–C": 18.1, "Molière": 30.9}, "nuclear_stopping": {"He on S": {"energy_in_the_laboratory_eV": 112, "eV_Å²": {"r²SCAN": 23.9, "ZBL": 24.2}}, "S on He": {"energy_in_the_laboratory_eV": 901, "eV_Å²": {"r²SCAN": 192.0, "ZBL": 194.0}}}}, {"energy_eV": 300, "area_Å²": {"r²SCAN": 0.519, "LDA": 0.516, "PBE0": 0.518, "ωB97M-V": 0.519, "Hartree–Fock": 0.523, "MP2": 0.519, "CCSD(T)": 0.519, "ZBL": 0.468, "Kr–C": 0.534, "Molière": 0.544}, "formulas'_errors_in_%_of_r²SCAN's_area": {"ZBL": -9.8, "Kr–C": 2.9, "Molière": 4.9}, "nuclear_stopping": {"He on S": {"energy_in_the_laboratory_eV": 337, "eV_Å²": {"r²SCAN": 34.5, "ZBL": 31.2}}, "S on He": {"energy_in_the_laboratory_eV": 2703, "eV_Å²": {"r²SCAN": 277.0, "ZBL": 250.0}}}}, {"energy_eV": 1000, "area_Å²": {"r²SCAN": 0.166, "LDA": 0.165, "PBE0": 0.166, "ωB97M-V": 0.166, "Hartree–Fock": 0.166, "MP2": 0.166, "CCSD(T)": 0.166, "ZBL": 0.155, "Kr–C": 0.171, "Molière": 0.165}, "formulas'_errors_in_%_of_r²SCAN's_area": {"ZBL": -6.4, "Kr–C": 2.9, "Molière": -0.5}, "nuclear_stopping": {"He on S": {"energy_in_the_laboratory_eV": 1125, "eV_Å²": {"r²SCAN": 36.8, "ZBL": 34.4}}, "S on He": {"energy_in_the_laboratory_eV": 9010, "eV_Å²": {"r²SCAN": 295.0, "ZBL": 276.0}}}}, {"energy_eV": 3000, "area_Å²": {"r²SCAN": 0.0478, "LDA": 0.0478, "PBE0": 0.0478, "ωB97M-V": 0.0478, "Hartree–Fock": 0.0479, "MP2": 0.0478, "CCSD(T)": 0.0478, "ZBL": 0.046, "Kr–C": 0.0496, "Molière": 0.047}, "formulas'_errors_in_%_of_r²SCAN's_area": {"ZBL": -3.7, "Kr–C": 3.8, "Molière": -1.7}, "nuclear_stopping": {"He on S": {"energy_in_the_laboratory_eV": 3375, "eV_Å²": {"r²SCAN": 31.8, "ZBL": 30.7}}, "S on He": {"energy_in_the_laboratory_eV": 27029, "eV_Å²": {"r²SCAN": 255.0, "ZBL": 246.0}}}}]}, "electronic_states": {"about": "In r²SCAN. The screening is the energy as a share of the bare nuclei's repulsion. The spin is the excess of electrons with one spin over those with the other, or 2S. Where S² is well over S(S + 1), the determinant mixes several spin states, and its spin needn't be the true ground state's. Other methods' spins are given where their lowest configuration's differs. A dipole is positive if the second atom's end is. The next configuration's energy is over the lowest's, and is given only where one that was run lies within 1 eV. It has to differ in its numbers of σ, π, δ or φ electrons, or of doubly filled orbitals.", "values": [{"distance_Å": 0.05, "screening": 0.718, "electrons": "10 σ, 8 π", "spin": 0, "S²": 0.0, "highest_filled_level_eV": -10.47, "dipole_D": -0.33, "starts_tried": 4}, {"distance_Å": 0.07, "screening": 0.644, "electrons": "10 σ, 8 π", "spin": 0, "S²": 0.0, "highest_filled_level_eV": -10.26, "dipole_D": -0.56, "starts_tried": 5}, {"distance_Å": 0.1, "screening": 0.55, "electrons": "10 σ, 8 π", "spin": 0, "S²": 0.0, "highest_filled_level_eV": -10.03, "dipole_D": -0.81, "starts_tried": 5}, {"distance_Å": 0.125, "screening": 0.485, "electrons": "10 σ, 8 π", "spin": 0, "S²": 0.0, "highest_filled_level_eV": -9.93, "dipole_D": -0.91, "starts_tried": 5}, {"distance_Å": 0.15, "screening": 0.43, "electrons": "10 σ, 8 π", "spin": 0, "S²": 0.0, "highest_filled_level_eV": -9.88, "dipole_D": -0.92, "starts_tried": 5}, {"distance_Å": 0.2, "screening": 0.348, "electrons": "10 σ, 8 π", "spin": 0, "S²": 0.0, "highest_filled_level_eV": -9.82, "dipole_D": -0.77, "starts_tried": 5}, {"distance_Å": 0.25, "screening": 0.291, "electrons": "10 σ, 8 π", "spin": 0, "S²": 0.0, "highest_filled_level_eV": -9.63, "dipole_D": -0.53, "starts_tried": 5}, {"distance_Å": 0.3, "screening": 0.249, "electrons": "10 σ, 8 π", "spin": 0, "S²": 0.0, "highest_filled_level_eV": -9.16, "dipole_D": -0.38, "starts_tried": 5}, {"distance_Å": 0.35, "screening": 0.214, "electrons": "10 σ, 8 π", "spin": 0, "S²": 0.0, "highest_filled_level_eV": -8.61, "dipole_D": -0.42, "starts_tried": 5}, {"distance_Å": 0.4, "screening": 0.181, "electrons": "10 σ, 8 π", "spin": 0, "S²": 0.0, "highest_filled_level_eV": -8.23, "dipole_D": -0.54, "starts_tried": 5}, {"distance_Å": 0.45, "screening": 0.151, "electrons": "10 σ, 8 π", "spin": 0, "S²": 0.0, "highest_filled_level_eV": -8.01, "dipole_D": -0.65, "starts_tried": 5}, {"distance_Å": 0.5, "screening": 0.125, "electrons": "10 σ, 8 π", "spin": 0, "S²": 0.0, "highest_filled_level_eV": -7.88, "dipole_D": -0.76, "starts_tried": 5}, {"distance_Å": 0.6, "screening": 0.0831, "electrons": "10 σ, 8 π", "spin": 0, "S²": 0.0, "highest_filled_level_eV": -7.71, "dipole_D": -0.95, "starts_tried": 5}, {"distance_Å": 0.7, "screening": 0.0544, "electrons": "10 σ, 8 π", "spin": 0, "S²": 0.0, "highest_filled_level_eV": -7.57, "dipole_D": -1.11, "starts_tried": 5}, {"distance_Å": 0.8, "screening": 0.0353, "electrons": "10 σ, 8 π", "spin": 0, "S²": 0.0, "highest_filled_level_eV": -7.43, "dipole_D": -1.24, "starts_tried": 5}, {"distance_Å": 0.9, "screening": 0.023, "electrons": "10 σ, 8 π", "spin": 0, "S²": 0.0, "highest_filled_level_eV": -7.28, "dipole_D": -1.34, "starts_tried": 5}, {"distance_Å": 1.0, "screening": 0.0154, "electrons": "10 σ, 8 π", "spin": 0, "S²": 0.0, "highest_filled_level_eV": -7.13, "dipole_D": -1.39, "starts_tried": 5}, {"distance_Å": 1.1, "screening": 0.0109, "electrons": "10 σ, 8 π", "spin": 0, "S²": 0.0, "highest_filled_level_eV": -7.0, "dipole_D": -1.4, "starts_tried": 5}, {"distance_Å": 1.2, "screening": 0.00838, "electrons": "10 σ, 8 π", "spin": 0, "S²": 0.0, "highest_filled_level_eV": -6.89, "dipole_D": -1.37, "starts_tried": 5}, {"distance_Å": 1.3, "screening": 0.00707, "electrons": "10 σ, 8 π", "spin": 0, "S²": 0.0, "highest_filled_level_eV": -6.8, "dipole_D": -1.3, "starts_tried": 7}, {"distance_Å": 1.4, "screening": 0.00649, "electrons": "10 σ, 8 π", "spin": 0, "S²": 0.0, "highest_filled_level_eV": -6.75, "dipole_D": -1.2, "starts_tried": 7}, {"distance_Å": 1.5, "screening": 0.00637, "electrons": "10 σ, 8 π", "spin": 0, "S²": 0.0, "highest_filled_level_eV": -6.72, "dipole_D": -1.09, "next_configuration_eV": 0.82, "starts_tried": 7}, {"distance_Å": 1.6, "screening": 0.00652, "electrons": "10 σ, 8 π", "spin": 0, "S²": 0.0, "highest_filled_level_eV": -6.72, "dipole_D": -0.96, "spin_in_other_methods": {"Hartree–Fock": 2}, "next_configuration_eV": 0.16, "starts_tried": 9}, {"distance_Å": 1.8, "screening": 0.00423, "electrons": "11 σ, 7 π", "spin": 2, "S²": 2.01, "highest_filled_level_eV": -6.23, "dipole_D": -0.76, "next_configuration_eV": 0.77, "starts_tried": 11}, {"distance_Å": 2.0, "screening": 0.00244, "electrons": "11 σ, 7 π", "spin": 2, "S²": 2.01, "highest_filled_level_eV": -6.26, "dipole_D": -0.5, "next_configuration_eV": 0.7, "starts_tried": 11}, {"distance_Å": 2.2, "screening": 0.00135, "electrons": "11 σ, 7 π", "spin": 2, "S²": 2.01, "highest_filled_level_eV": -6.3, "dipole_D": -0.32, "next_configuration_eV": 0.39, "starts_tried": 11}, {"distance_Å": 2.4, "screening": 0.000731, "electrons": "11 σ, 7 π", "spin": 2, "S²": 2.01, "highest_filled_level_eV": -6.33, "dipole_D": -0.2, "next_configuration_eV": 0.22, "starts_tried": 11}, {"distance_Å": 2.6, "screening": 0.000385, "electrons": "11 σ, 7 π", "spin": 2, "S²": 2.01, "highest_filled_level_eV": -6.35, "dipole_D": -0.13, "next_configuration_eV": 0.12, "starts_tried": 11}, {"distance_Å": 2.8, "screening": 0.000199, "electrons": "11 σ, 7 π", "spin": 2, "S²": 2.01, "highest_filled_level_eV": -6.36, "dipole_D": -0.08, "next_configuration_eV": 0.07, "starts_tried": 11}]}, "convergence_with_the_basis": [{"distance_Å": 0.1, "r²SCAN_eV": {"double_zeta": 2538.8, "triple_zeta": 2536.3, "quadruple_zeta": 2535.8}, "triple_over_quadruple_in_%": 0.0}, {"distance_Å": 0.35, "r²SCAN_eV": {"double_zeta": 282.1, "triple_zeta": 281.3, "quadruple_zeta": 281.1}, "triple_over_quadruple_in_%": 0.1}, {"distance_Å": 0.7, "r²SCAN_eV": {"double_zeta": 36.06, "triple_zeta": 35.79, "quadruple_zeta": 35.78}, "triple_over_quadruple_in_%": 0.0}, {"distance_Å": 1.2, "r²SCAN_eV": {"double_zeta": 3.28, "triple_zeta": 3.219, "quadruple_zeta": 3.217}, "triple_over_quadruple_in_%": 0.1}], "against_VASP": {"about": "How close VASP's PAW files can come. These are other runs than those above: r²SCAN without spin and with Fermi smearing of 0.3 eV, for the pair and its atoms, so that both codes treat spin and occupations alike. The values are free energies. VASP had its PBE-made files, a cubic box of 11 Å and the stated cutoff. Its error is against PySCF with all electrons, and includes those of its frozen cores, its overlapping spheres, its cutoff and its box, and that of PySCF's basis. The box's reached 3.5% in tests with Cs, at 3 eV. VASP's error is given as a percentage only where the all-electron repulsion is over 3 eV. A null is a run that didn't converge or finish, as VASP's may not where its spheres overlap far.", "values": [{"distance_Å": 0.35, "all_electrons_eV": 280.9, "VASP_eV": {"He and S at 400 eV": 223.5, "He_GW and S_h at 900 eV": 219.7}, "error_in_%": {"He and S at 400 eV": -20.4, "He_GW and S_h at 900 eV": -21.8}}, {"distance_Å": 0.4, "all_electrons_eV": 207.9, "VASP_eV": {"He and S at 400 eV": 167.1, "He_GW and S_h at 900 eV": 163.8}, "error_in_%": {"He and S at 400 eV": -19.6, "He_GW and S_h at 900 eV": -21.2}}, {"distance_Å": 0.45, "all_electrons_eV": 154.3, "VASP_eV": {"He and S at 400 eV": 125.1, "He_GW and S_h at 900 eV": 122.6}, "error_in_%": {"He and S at 400 eV": -18.9, "He_GW and S_h at 900 eV": -20.5}}, {"distance_Å": 0.5, "all_electrons_eV": 114.6, "VASP_eV": {"He and S at 400 eV": 93.4, "He_GW and S_h at 900 eV": 92.12}, "error_in_%": {"He and S at 400 eV": -18.5, "He_GW and S_h at 900 eV": -19.6}}, {"distance_Å": 0.6, "all_electrons_eV": 63.47, "VASP_eV": {"He and S at 400 eV": 51.58, "He_GW and S_h at 900 eV": 52.57}, "error_in_%": {"He and S at 400 eV": -18.7, "He_GW and S_h at 900 eV": -17.2}}, {"distance_Å": 0.7, "all_electrons_eV": 35.41, "VASP_eV": {"He and S at 400 eV": 28.5, "He_GW and S_h at 900 eV": 30.61}, "error_in_%": {"He and S at 400 eV": -19.5, "He_GW and S_h at 900 eV": -13.6}}, {"distance_Å": 0.8, "all_electrons_eV": 19.94, "VASP_eV": {"He and S at 400 eV": 16.19, "He_GW and S_h at 900 eV": 18.14}, "error_in_%": {"He and S at 400 eV": -18.8, "He_GW and S_h at 900 eV": -9.0}}, {"distance_Å": 0.9, "all_electrons_eV": 11.41, "VASP_eV": {"He and S at 400 eV": 9.664, "He_GW and S_h at 900 eV": 10.86}, "error_in_%": {"He and S at 400 eV": -15.3, "He_GW and S_h at 900 eV": -4.8}}, {"distance_Å": 1.0, "all_electrons_eV": 6.732, "VASP_eV": {"He and S at 400 eV": 6.061, "He_GW and S_h at 900 eV": 6.589}, "error_in_%": {"He and S at 400 eV": -10.0, "He_GW and S_h at 900 eV": -2.1}}, {"distance_Å": 1.1, "all_electrons_eV": 4.192, "VASP_eV": {"He and S at 400 eV": 3.963, "He_GW and S_h at 900 eV": 4.151}, "error_in_%": {"He and S at 400 eV": -5.5, "He_GW and S_h at 900 eV": -1.0}}, {"distance_Å": 1.2, "all_electrons_eV": 2.833, "VASP_eV": {"He and S at 400 eV": 2.736, "He_GW and S_h at 900 eV": 2.817}}, {"distance_Å": 1.3, "all_electrons_eV": 2.116, "VASP_eV": {"He and S at 400 eV": 2.056, "He_GW and S_h at 900 eV": 2.108}}, {"distance_Å": 1.4, "all_electrons_eV": 1.738, "VASP_eV": {"He and S at 400 eV": 1.699, "He_GW and S_h at 900 eV": 1.733}}, {"distance_Å": 1.5, "all_electrons_eV": 1.521, "VASP_eV": {"He and S at 400 eV": 1.497, "He_GW and S_h at 900 eV": 1.519}}]}, "run_times": ["a free atom's levels in PySCF, in r²SCAN and then Hartree–Fock, to choose its frozen core, 2 runs (1 atoms): 2 to 3 s each on 16 vCPUs (AMD EPYC).", "all-electron runs of a free atom in PySCF: a search of its configurations in r²SCAN, and then LDA, PBE0, ωB97M-V, Hartree–Fock, MP2 and CCSD(T), 2 runs (1 atoms): 6 to 21 s each on 16 vCPUs (AMD EPYC).", "all-electron runs of the pair at each distance in PySCF: a search of its configurations in r²SCAN, and then LDA, PBE0, ωB97M-V, Hartree–Fock, MP2 and CCSD(T) (2 atoms): 184 s on 16 vCPUs (AMD EPYC).", "a search of the pair's configurations, in all-electron Hartree–Fock in PySCF (2 atoms): 24 s on 16 vCPUs (AMD EPYC).", "all-electron r²SCAN single points without spin in PySCF, of the pair and its atoms (2 atoms): 16 s on 16 vCPUs (AMD EPYC)."]}